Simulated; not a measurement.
{"formula": "AgZnCr4Se8", "space_group": "F-43m", "property": "vacancy", "of": {"defect": "Se vacancy", "site": ["Se", "16e", 0.8618, 0.8618, 0.8618], "charge": 0}, "method": {"name": "r²SCAN supercell, relaxed in a fixed cell", "program": "dft", "known_error": "In 25 pure metals the vacancy's energy was 0.3 eV from the measured one on average and up to 1.1 eV off; no alloy or metallic compound was checked, and of magnetic compounds only two oxides, whose O vacancies were 0.3 and 0.9 eV too high."}, "notes": ["It is in a ferromagnetic supercell of 56 atoms that repeats every 10.6 Å.", "In the compound the chemical potential of Se is at most its element's, and wherever it is lower, the vacancy costs less by as much.", "An element's sites are numbered in the order in which the structure lists them.", "The remaining notes are on the crystal's structure and ground state.", "Without a U, r²SCAN can turn an insulating sulfide or selenide with moments into a metal, as r²SCAN did GaV₄S₈ in our tests, though most such metals had no gap in HSE06 either.", "r²SCAN can give a metal moments that are too large, or that the real one lacks, and can choose the wrong order."], "structure": {"cell": {"a": 10.609}, "sites": [["Ag", "4a", 0, 0, 0], ["Zn", "4c", 0.25, 0.25, 0.25], ["Cr", "16e", 0.6259, 0.6259, 0.6259], ["Se", "16e", 0.3844, 0.3844, 0.3844], ["Se", "16e", 0.8618, 0.8618, 0.8618]], "relaxed_in": "r²SCAN", "starting_structure": "a guess, made by putting other elements into another crystal's structure, and relaxing or resizing it with learned potentials"}, "values": {"formation_energy_with_its_atom_put_in_its_element_eV": 1.82, "the_same_with_no_atom_moved_eV": 2.16, "element_as": "trigonal Se (space group P3_121)", "change_of_net_moment_muB": 1.1}, "ground_state": {"method": "r²SCAN", "program": "dft", "energy_above_hull_meV_per_atom": 6, "magnetic_order": "ferromagnetic"}, "notes_on_the_results": {"notes": ["Of the sites that DFT relaxed, the cheapest is Se2.", "Relaxing moves the nearest atoms: 3 Cr by 0.18 Å outwards; 1 Ag by 0.17 Å outwards.", "A learned potential (PET-OMat) gave DFT its first guesses, and found no other low minimum by pushing the atoms around this vacancy. Also relaxed: Se1, 0.12 eV higher (its largest move is Zn's 0.77 Å).", "The remaining notes are on the crystal's structure and ground state.", "The ground state's Fermi level lies about 0.3 eV below a gap of about 0.8 eV, with 1 hole between them for every 14 atoms."]}, "run_times": {"this_property": ["The learned potential PET-OMat, relaxations of a supercell with a vacancy (55 atoms, 2 defect positions): 45 s on 16 vCPUs (AMD EPYC).", "r²SCAN relaxation in a fixed cell, 4 runs (3×3×3 k-mesh, spin-polarised): from 95 s (56 atoms, 4 steps) to 5.0 min (55 atoms, 7 steps) on 16 vCPUs (Intel Xeon), summing to 10 min.", "r²SCAN single point, 5 runs (spin-polarised): from 23 s (14 atoms, 8×8×8 k-mesh) to 5.8 min (55 atoms, 128 k-points) on 16 vCPUs, summing to 13 min.", "r²SCAN single point (14 atoms, 108 k-points, spin-polarised): 32 s on 4 vCPUs (Intel Xeon).", "Together these used 6.6 vCPU-hours.", "Its runs, timed or not, include those on the perfect crystal, but not any shared ones behind its element's energy."]}}